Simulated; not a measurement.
{"formula": "PrZn", "space_group": "Pm-3m", "property": "relaxed structure and formation energy", "method": {"name": "r²SCAN", "program": "our DFT code", "known_error": "On compounds of trivalent lanthanides with 4f in the core in our tests, it missed measured volumes by 1.5% and five formation enthalpies by 0.1 eV per atom on average. Its competing phases and elements may have used one too. Put on one zero, their energies agreed within 0.13 meV per atom in nine of ten, but about one magnetic run in fifty ended in another state."}, "notes": ["A learned potential took the relaxation's first steps, and DFT finished it. No distortion of lower symmetry was looked for, except any that an order of spins or orbitals brings, so the crystal may be unstable against one.", "The hull is built from a list of measured and predicted phases of these elements, in the same method. Most of those were relaxed by a learned potential and then loosely by DFT, which in a few left the potential's cell as it was.", "The states at the Fermi level are averaged over about 0.1 eV.", "The formation energy is relative to double hcp Pr and hcp Zn.", "Our list of phases has no other structure of this formula, so none was compared.", "Pr is calculated as trivalent, with its 4f electrons held in the core, so their moment and levels are left out. Its PAW file is pslibrary's, regenerated with an added f projector that was set by agreement with VASP.", "Holding 4f in the core leaves false steps in formation energy from one lanthanide to the next. The energy above the hull mostly cancels these steps. A frozen 4f shell overstates the lanthanides' contraction. In our r²SCAN tests against measured cells, insulators' volumes were typically 2% too large with Pr or Nd and 1 to 2% too small with Dy to Tm, against 0.5% too large with Y, La or Lu."], "values": {"formation_energy_eV_per_atom": -0.323, "energy_above_hull_meV_per_atom": 0, "band_gap_eV": 0.0, "states_at_fermi_level_per_eV_per_atom": 1.03, "unenhanced_sommerfeld_coefficient_mJ_per_K2_per_mol_of_atoms": 2.43, "density_g_per_cm3": 6.76, "volume_Å3_per_atom": 25.35, "magnetic_order_without_4f_moments": "none", "dimensions_of_bonding": 3, "is_polar": false, "nearest_neighbours_Å": {"Pr–Zn": 3.21}, "neighbours": {"Pr": "8 Zn at 3.21 Å and 6 Pr at 3.70 Å", "Zn": "8 Pr at 3.21 Å [cube]"}, "shortest_distances_of_other_pairs_Å": {"Zn–Zn": 3.7}, "lowest_mixture_of_other_formulas": [{"formula": "Pr5Zn3", "space_group": "P4/mmm", "share_of_atoms": 0.571, "formation_energy_eV_per_atom": -0.247, "structure_is_from": "Alexandria"}, {"formula": "PrZn2", "space_group": "Imma", "share_of_atoms": 0.429, "formation_energy_eV_per_atom": -0.396, "structure_is_from": "the Materials Project"}], "energy_above_that_mixture_meV_per_atom": -12}, "measured": ["Measured at an unlisted temperature: a = 3.684 Å (Mason and Chiotti, Metallurgical Transactions 1, 2119, 1970; COD 1538771). The relaxed volume is 1.4% larger.", "The measured magnetic order is antiferromagnetic, k = (0, 0, 1/2), at 4.2 K, by neutron diffraction (Buschow et al., Journal of Applied Physics, 1975). The calculation holds the 4f electrons of Pr in the core, and so leaves out their moments.", "A real order can be non-collinear, or repeat over a longer distance than any of the few arrangements that are calculated.", "Measured: volume 24.72 Å³/atom (diffraction).", "Measured: volume 25.16 Å³/atom (diffraction)."], "structure": {"cell": {"a": 3.701}, "sites": [["Pr", "1a", 0, 0, 0], ["Zn", "1b", 0.5, 0.5, 0.5]], "relaxed_in": "r²SCAN", "before_relaxation": {"source": "a measured one from the Crystallography Open Database", "space_group": "Pm-3m", "cell": {"a": 3.684}, "sites": [["Pr", "1a", 0, 0, 0], ["Zn", "1b", 0.5, 0.5, 0.5]]}}, "notes_on_the_results": {"notes": ["The relaxed crystal is itself among the listed phases, one from the Materials Project, and the Materials Project or the COD lists a sample in its space group.", "No lower state came from starting with parallel or opposed spins."]}, "run_times": {"relaxation_and_ground_state": ["Our DFT code, r²SCAN single point, 8 runs: from 3 s (2 atoms, 1,024 k-points, light settings) to 7 s (4 atoms, 512 k-points, spin-polarised, light settings) on 4 vCPUs (AMD EPYC), summing to 46 s.", "Our DFT code, r²SCAN relaxation, 2 runs (2 atoms, 4 steps): 7 s (2,048 k-points) and 9 s (4,394 k-points) on 4 vCPUs (AMD EPYC).", "Our DFT code, r²SCAN single point with band energies (2 atoms, 864 k-points, bands at 146 k-points): 7 s on 4 vCPUs (AMD EPYC).", "Together these used 4.6 vCPU-minutes."]}}